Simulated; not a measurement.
{"material": "amorphous SiO₂/largely crystalline HfO₂ with an oxide layer of 75% Sc and 25% Ta", "family": "dipole layers between amorphous silica and largely crystalline hafnia", "design": {"dopant": "Ta", "codopant": "Sc", "share": 75}, "added_cations_1e14_per_cm2": {"Sc": 5.44, "Ta": 1.81}, "method": "Learned potentials made this structure. NEP89 quenched the two films, and PET-MAD relaxed them, and then, with every mass set to 25 u, melted the middle of the stack at 5000 K, held it at 3200 K for 4.5 ps, cooled it to 1400 K in 9 ps and then to 100 K, and relaxed it. r²SCAN at 500 eV (PAW, Γ point, dipole correction) then relaxed it for up to 12 steps, towards 0.12 eV/Å. Atoms tagged 0 stayed where the potentials put them, and those tagged 2 moved as one body. The undoped stacks' and crystalline oxides' values were calculated beforehand in the DFT code, with the same PAW files. A threshold shift is the vacuum step of a blank, which is the same stack with a layer of HfO₂, less this stack's.", "check_against_measurements": "This method missed its check: for six elements, differences between mean shifts were 0.32 V off, where 0.25 was allowed and predicting no change gives 0.44. That supports a large change's direction, and not its size. The other quantities are unchecked. Measured with Sc alone, in other stacks: −0.05 V for a whole film of its oxide, with fixed charge taken out (Adachi et al., ECS Transactions 11(4), 157, 2007).", "limits": "There is no silicon channel, gate metal or fixed charge, and the layer was put at the interface by hand. The potentials have no explicit long-range electrostatics. PET-MAD's energies favour large dipoles more than r²SCAN's do, so it probably exaggerates differences between layers. The slab's free faces can set its gap. The melt's height is fixed by an assumed volume for each oxide, which the added thickness mostly repeats.", "note": "This is one small glass. Its step scatters from glass to glass by 0.6 to 1.2 V, depending on the layer, so only the mean of many is a prediction. A state's shares are as the DFT code divides it among the atoms, and another division would give other shares.", "zero_of_the_shifts": "The blank only adds HfO₂ to HfO₂, which should shift nothing, yet its vacuum step lies 0.26 ± 0.05 V from that of the stack with no layer, for an unknown cause. So the zero of these shifts is unsure by about that much, and those from the blank were mostly more negative than the measured ones. This layer's mean shift is negative from the blank and positive from the stack with no layer, so the calculation doesn't show which way it moves a threshold.", "threshold_shift_of_all_cells_V": {"mean": -0.131, "standard_error": 0.081, "cells": 126, "mean_from_the_stack_with_no_layer": 0.129}, "r2SCAN": {"vacuum_step_hafnia_less_silica_eV": -1.147, "slab_gap_eV": 4.11, "highest_filled_state_shares": {"O": 0.94, "Si": 0.0, "Hf": 0.02, "Sc": 0.04, "Ta": 0.0}, "lowest_empty_state_shares": {"O": 0.41, "Si": 0.0, "Hf": 0.56, "Sc": 0.03, "Ta": 0.0}, "threshold_shift_V": -1.239, "largest_force_left_eV_per_angstrom": 0.076, "dopants": {"Sc": {"effective_coordination_number": 4.92, "oxygen_bond_angstrom": 2.075, "share_of_its_oxygens_on_Si": 0.25, "share_of_its_oxygens_on_Hf": 0.71}, "Ta": {"effective_coordination_number": 4.72, "oxygen_bond_angstrom": 1.921, "share_of_its_oxygens_on_Si": 0.2, "share_of_its_oxygens_on_Hf": 0.7}}, "Si_O_Si_bridges": 43, "oxygens_on_one_Si": 10, "O_O_bonds": 0}, "structure_from_the_learned_potentials": {"cell_angstrom": [10.5, 10.5, 29.0], "elements": "O Si Si Si O O O Si O O O Si Si O Si O Si Si Si O Si O O Si O O O Si Si O O O O O Si O O Si O O Si O O O O Si O O Si O O O O Si O Si O O O Si Si O O Si O O O O O O O O Hf O O Hf O O O O Hf O O Hf Hf O Hf O O O Hf O Hf O O O O O Hf O Hf O O O Hf O O Hf O O Hf Hf O O Hf O O O O Hf Hf O O O O Hf O Hf O O Hf O O O Hf O O O Hf O Hf O O Hf O Sc O Ta Ta Sc O O O Sc O O O O O O Sc Sc Sc O O O", "tags": "1110001111100100011011100101100111000101100000110010101100000111001000012121221112122112221111122121211122121111212222112211112222121122222211211111111111111111111111", "positions_angstrom": [[1.458, 2.567, 11.578], [4.413, 4.68, 11.327], [6.715, 6.973, 9.139], [1.159, 3.825, 6.022], [6.919, 7.622, 6.038], [6.469, 1.469, 6.259], [10.344, 4.008, 9.947], [0.011, 2.652, 10.87], [9.948, 10.47, 12.814], [8.022, 1.077, 13.913], [4.213, 9.131, 11.113], [8.874, 3.632, 6.347], [10.361, 4.846, 8.522], [3.708, 3.569, 12.283], [3.841, 4.795, 5.826], [1.033, 4.197, 7.608], [7.846, 0.888, 6.936], [7.199, 1.318, 9.944], [4.261, 10.454, 10.108], [4.77, 3.497, 5.427], [7.411, 4.537, 10.79], [10.119, 1.316, 9.999], [9.967, 8.032, 11.832], [8.081, 8.376, 6.921], [1.217, 0.791, 8.258], [8.471, 5.303, 11.835], [1.856, 8.238, 7.439], [6.097, 0.214, 16.662], [0.457, 0.013, 9.447], [8.982, 2.022, 6.641], [10.392, 9.069, 8.891], [6.005, 4.616, 11.593], [6.151, 7.552, 10.53], [7.073, 9.63, 15.85], [2.26, 1.358, 7.156], [3.602, 4.779, 7.425], [3.718, 9.927, 8.649], [8.759, 1.11, 12.509], [2.317, 4.683, 5.233], [7.452, 2.967, 10.199], [2.961, 2.102, 12.033], [7.567, 8.204, 8.481], [1.594, 2.268, 6.007], [10.159, 4.002, 5.396], [4.715, 6.122, 5.504], [6.066, 3.047, 6.31], [4.013, 6.277, 11.428], [5.678, 0.734, 9.928], [0.318, 7.854, 7.915], [0.245, 6.421, 8.688], [1.148, 9.954, 10.809], [8.157, 9.908, 6.38], [3.271, 1.268, 13.394], [4.162, 3.597, 8.367], [9.46, 2.556, 12.13], [4.894, 7.686, 11.537], [7.372, 3.883, 5.785], [3.384, 2.216, 7.968], [7.768, 0.681, 8.522], [3.17, 9.232, 7.273], [5.41, 7.195, 6.514], [4.052, 4.1, 9.862], [7.438, 5.573, 9.526], [0.442, 9.32, 12.137], [5.585, 6.609, 8.029], [2.811, 0.039, 6.379], [3.39, 1.142, 10.784], [9.612, 7.793, 6.794], [8.996, 4.578, 7.67], [4.389, 8.449, 6.582], [5.712, 3.369, 7.882], [5.362, 7.838, 13.067], [4.062, 0.011, 23.338], [10.118, 5.514, 16.304], [5.535, 0.012, 21.953], [4.659, 10.199, 19.893], [2.77, 8.768, 23.71], [8.055, 7.01, 21.759], [2.303, 8.067, 15.589], [7.747, 6.154, 14.449], [0.14, 9.144, 18.499], [8.058, 3.511, 21.76], [6.581, 4.291, 17.448], [4.063, 3.511, 23.341], [6.647, 5.264, 22.245], [4.563, 4.336, 18.937], [8.832, 2.024, 17.276], [5.53, 7.012, 21.951], [10.464, 1.761, 23.761], [10.463, 8.762, 23.764], [3.357, 8.966, 17.077], [9.681, 0.512, 18.701], [7.957, 0.004, 19.659], [4.097, 4.269, 15.874], [8.554, 3.118, 19.0], [2.809, 0.012, 21.752], [5.21, 8.76, 23.766], [1.813, 10.077, 17.933], [9.314, 3.511, 23.341], [9.789, 5.503, 19.899], [1.396, 5.266, 22.239], [4.183, 1.585, 19.987], [2.872, 0.243, 15.819], [8.183, 8.438, 13.78], [1.4, 1.763, 22.238], [0.279, 7.014, 21.948], [6.838, 5.377, 20.142], [6.65, 1.761, 22.246], [6.436, 9.151, 20.08], [9.959, 8.822, 16.407], [6.349, 7.942, 14.798], [8.318, 6.695, 19.653], [5.534, 3.512, 21.954], [8.95, 8.67, 19.58], [1.399, 8.764, 22.236], [0.284, 0.013, 21.947], [10.461, 5.263, 23.764], [5.208, 5.263, 23.767], [3.619, 8.637, 19.293], [3.047, 3.045, 19.46], [9.312, 7.012, 23.341], [8.061, 0.005, 21.76], [1.811, 4.987, 19.874], [5.957, 6.469, 16.179], [6.75, 1.57, 20.182], [0.532, 7.288, 15.885], [2.807, 3.514, 21.757], [9.317, 0.009, 23.34], [8.021, 5.264, 23.714], [8.024, 1.764, 23.716], [10.402, 3.669, 19.578], [2.767, 5.268, 23.71], [9.988, 1.011, 16.01], [8.611, 3.439, 15.876], [6.648, 8.762, 22.244], [2.803, 7.021, 21.755], [0.282, 3.514, 21.948], [2.771, 1.764, 23.709], [4.06, 7.014, 23.339], [5.211, 1.761, 23.767], [2.368, 6.975, 19.461], [1.191, 8.508, 20.138], [8.021, 8.761, 23.717], [7.954, 5.366, 16.309], [5.466, 1.396, 15.82], [0.122, 3.726, 15.604], [1.674, 2.672, 15.285], [4.832, 5.244, 17.194], [8.984, 6.808, 12.987], [6.546, 3.56, 19.424], [1.254, 2.196, 20.076], [4.672, 8.93, 15.418], [1.077, 7.334, 17.916], [1.422, 1.309, 16.909], [7.855, 0.619, 11.251], [7.264, 0.781, 17.722], [8.15, 6.697, 17.723], [1.571, 9.038, 13.214], [3.629, 6.671, 17.757], [0.213, 3.052, 17.62], [3.147, 9.732, 14.153], [8.927, 10.106, 14.896], [3.676, 2.26, 15.437], [10.478, 6.478, 13.972], [2.963, 2.402, 17.601], [5.027, 10.122, 17.794]]}, "structure_after_r2SCAN": {"cell_angstrom": [10.5, 10.5, 29.0], "elements": "O Si Si Si O O O Si O O O Si Si O Si O Si Si Si O Si O O Si O O O Si Si O O O O O Si O O Si O O Si O O O O Si O O Si O O O O Si O Si O O O Si Si O O Si O O O O O O O O Hf O O Hf O O O O Hf O O Hf Hf O Hf O O O Hf O Hf O O O O O Hf O Hf O O O Hf O O Hf O O Hf Hf O O Hf O O O O Hf Hf O O O O Hf O Hf O O Hf O O O Hf O O O Hf O Hf O O Hf O Sc O Ta Ta Sc O O O Sc O O O O O O Sc Sc Sc O O O", "tags": "1110001111100100011011100101100111000101100000110010101100000111001000012121221112122112221111122121211122121111212222112211112222121122222211211111111111111111111111", "positions_angstrom": [[1.405, 2.546, 11.542], [4.342, 4.645, 11.32], [6.703, 6.975, 9.14], [1.159, 3.825, 6.022], [6.919, 7.622, 6.038], [6.469, 1.469, 6.259], [10.32, 4.005, 9.942], [-0.044, 2.635, 10.85], [9.882, 10.398, 12.798], [7.893, 0.976, 13.834], [4.139, 9.109, 11.059], [8.874, 3.632, 6.347], [10.361, 4.846, 8.522], [3.646, 3.526, 12.273], [3.841, 4.795, 5.826], [1.033, 4.197, 7.608], [7.846, 0.888, 6.936], [7.17, 1.289, 9.929], [4.232, 10.454, 10.098], [4.77, 3.497, 5.427], [7.335, 4.498, 10.745], [10.068, 1.329, 9.941], [9.844, 8.026, 11.699], [8.081, 8.376, 6.921], [1.217, 0.791, 8.258], [8.421, 5.216, 11.762], [1.856, 8.238, 7.439], [5.813, -0.013, 16.497], [0.426, 0.027, 9.431], [8.982, 2.022, 6.641], [10.392, 9.069, 8.891], [5.937, 4.602, 11.562], [6.105, 7.524, 10.537], [6.897, 9.448, 15.746], [2.26, 1.358, 7.156], [3.602, 4.779, 7.425], [3.718, 9.927, 8.649], [8.706, 1.044, 12.48], [2.317, 4.683, 5.233], [7.395, 2.934, 10.179], [2.893, 2.06, 12.004], [7.567, 8.204, 8.481], [1.594, 2.268, 6.007], [10.159, 4.002, 5.396], [4.715, 6.122, 5.504], [6.066, 3.047, 6.31], [3.924, 6.24, 11.354], [5.658, 0.703, 9.923], [0.318, 7.854, 7.915], [0.245, 6.421, 8.688], [1.095, 9.986, 10.805], [8.157, 9.908, 6.38], [3.161, 1.164, 13.322], [4.162, 3.597, 8.367], [9.419, 2.492, 12.123], [4.785, 7.654, 11.472], [7.372, 3.883, 5.785], [3.384, 2.216, 7.968], [7.768, 0.681, 8.522], [3.17, 9.232, 7.273], [5.41, 7.195, 6.514], [4.005, 4.061, 9.858], [7.391, 5.554, 9.498], [0.358, 9.261, 12.069], [5.585, 6.609, 8.029], [2.811, 0.039, 6.379], [3.358, 1.152, 10.733], [9.612, 7.793, 6.794], [8.996, 4.578, 7.67], [4.389, 8.449, 6.582], [5.712, 3.369, 7.882], [5.134, 7.817, 13.026], [3.717, -0.232, 23.158], [9.882, 5.282, 16.028], [5.19, -0.23, 21.773], [4.368, 10.038, 19.74], [2.425, 8.526, 23.53], [7.71, 6.768, 21.579], [2.145, 7.84, 15.459], [7.6, 6.078, 14.3], [-0.158, 8.896, 18.332], [7.713, 3.269, 21.58], [6.322, 4.098, 17.296], [3.718, 3.269, 23.161], [6.302, 5.022, 22.064], [4.268, 4.098, 18.757], [8.543, 1.82, 17.137], [5.185, 6.77, 21.771], [10.118, 1.519, 23.581], [10.118, 8.52, 23.583], [3.102, 8.76, 16.975], [9.37, 0.25, 18.532], [7.642, -0.254, 19.478], [3.787, 4.104, 15.75], [8.252, 2.86, 18.87], [2.464, -0.23, 21.572], [4.865, 8.518, 23.586], [1.506, 9.841, 17.769], [8.97, 3.269, 23.161], [9.452, 5.282, 19.722], [1.051, 5.024, 22.059], [3.84, 1.408, 19.89], [2.624, 0.037, 15.687], [7.96, 8.361, 13.599], [1.055, 1.521, 22.058], [-0.066, 6.772, 21.768], [6.506, 5.138, 19.958], [6.305, 1.519, 22.066], [6.124, 8.901, 19.909], [9.768, 8.598, 16.208], [6.187, 7.784, 14.705], [7.981, 6.462, 19.476], [5.19, 3.27, 21.774], [8.643, 8.422, 19.402], [1.054, 8.522, 22.056], [-0.061, -0.229, 21.767], [10.116, 5.021, 23.584], [4.863, 5.02, 23.587], [3.311, 8.472, 19.167], [2.723, 2.846, 19.299], [8.967, 6.77, 23.16], [7.716, -0.237, 21.58], [1.491, 4.765, 19.714], [5.721, 6.237, 15.971], [6.384, 1.295, 19.997], [0.366, 7.063, 15.747], [2.462, 3.272, 21.577], [8.972, -0.233, 23.16], [7.676, 5.022, 23.534], [7.678, 1.522, 23.535], [10.092, 3.451, 19.411], [2.422, 5.025, 23.53], [9.747, 0.839, 15.886], [8.318, 3.227, 15.732], [6.303, 8.52, 22.064], [2.458, 6.779, 21.574], [-0.063, 3.272, 21.768], [2.426, 1.522, 23.529], [3.714, 6.771, 23.159], [4.866, 1.519, 23.586], [2.11, 6.759, 19.319], [0.881, 8.258, 19.964], [7.676, 8.519, 23.537], [7.714, 5.163, 16.11], [5.21, 1.167, 15.634], [-0.165, 3.446, 15.418], [1.426, 2.449, 15.131], [4.587, 5.05, 17.044], [8.851, 6.783, 12.842], [6.229, 3.31, 19.246], [0.932, 1.96, 19.893], [4.529, 8.797, 15.404], [0.836, 7.084, 17.761], [1.159, 1.076, 16.758], [7.849, 0.56, 11.195], [6.961, 0.604, 17.563], [7.922, 6.474, 17.53], [1.498, 8.891, 13.099], [3.426, 6.495, 17.655], [-0.076, 2.85, 17.466], [3.066, 9.572, 14.05], [8.74, 9.932, 14.782], [3.429, 2.081, 15.345], [10.342, 6.457, 13.801], [2.692, 2.171, 17.451], [4.749, 9.967, 17.673]]}, "run_times": ["melt and quench of 2 cells with the learned potential PET-MAD, 64 runs (166 atoms): 2,144 to 5,477 s each on 4 vCPUs (AMD EPYC, Intel Xeon).", "r²SCAN relaxation, 127 runs (166 atoms): 121 to 1,001 s each on 16 vCPUs (AMD EPYC, Intel Xeon).", "HSE06 single point, 4 runs (166 atoms): 422 to 528 s each on 16 vCPUs (AMD EPYC)."]}